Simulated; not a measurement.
{"step": "SiCH3* + H* → CH4* + Si*", "face": "CoSi₂(110)", "about": "Part of a network of reactions for the thermal atomic layer deposition of CoSi2 on itself. The slab was cut from the crystal at rev-vdW-DF2's lattice (a = 5.349 Å), and is 7.6 Å thick, with its lowest 60% of atoms held and Co and Si outermost. In rev-vdW-DF2 its surface energy is 16% above that of the lowest face that was tried, (111), at chemical potentials midway between those of the film's equilibria with its two neighbouring solids. In rev-vdW-DF2's tests of this slab with Cl, CO and an adatom, a finer k-mesh than the energies' moved an energy of adsorption by up to 0.03 eV (1.8%), a wider cell (where the site was the same) by 0.02 eV (1.3%), and more held layers by 0.03 eV (1.8%), where the percentages are of those energies' mean size.", "method": "Plane-wave PAW DFT in our DFT code. rev-vdW-DF2 made the structures and vibrations, from starts that learned potentials proposed, and r²SCAN+rVV10, optB88-vdW and RPBE are single points on those structures. optB88-vdW is close kin to rev-vdW-DF2, so their agreement shows little, and RPBE has no dispersion, so it binds large fragments too weakly. A star marks what is adsorbed. Each fragment is alone in its cell on a clean face, where a film that grows is crowded and rough. Energies are electronic, with no zero-point energy unless they say so. The slab is Co30Si60, with its lowest 54 atoms held, in a cell of 1.21 nm² by 27.5 Å, with a dipole correction. Its k-mesh is 2×2 shifted for structures and 3×3 shifted for energies, which are extrapolated from a Gaussian smearing of 0.2 eV. Each energy had a search for lower electronic states. rev-vdW-DF2's also tested for a magnet, and the other methods have spin only where it found one. Wavenumbers are with the slab held still, so by the reduced mass the stretch of a bond to one of its atoms is too low, by up to about half where that atom is much the lighter. Reactants and products are each at their lowest found, and apart, from runs that aren't among those timed here. Atoms count as bonded within 1.22 times the sum of their covalent radii plus 0.1 Å, and hollows of different stacking aren't told apart.", "search": "The learned potential PET-MAD began 18 scans and 40 guesses with the bonds half made, and refined the lowest, which it also tried at 24 other places. Another learned potential climbed from 32 copies of the lowest tops. DFT tried 4 of the lowest paths, and a lower one may exist. Moves between sites and conformers are taken to be faster than the step. One calculator jumped between all these structures, which is the likely cause of any warning on its trajectory's energy.", "known_errors": ["Against 15 barriers of small molecules on Ru, Rh, Ir and NiAl, derived from measurements (three are those of functionals that match molecular beams, one of them RPBE), the mean absolute error was 0.41 eV (46% of the mean size) in rev-vdW-DF2, 0.50 (55%) in r²SCAN+rVV10, 0.35 (39%) in optB88-vdW and 0.16 (18%) in RPBE. On average rev-vdW-DF2 put the 7 from the gas 0.56 eV (77%) too low, the 5 splittings on the surface 0.29 eV (31%) too low and the 3 recombinations 0.28 eV (22%) too high. In rev-vdW-DF2, 29 differences between them of over 0.2 eV (0.87 on average) were 58% off, and 86% had the right sign. So rev-vdW-DF2 missed our pass mark (0.2 eV and 25%, with differences under 50% off and 85% right in sign). RPBE met it. Trends between faces are barely tested. No measured case had a halogen, a precursor or a large ligand, or was on Mo or a silicide.", "A random 162 steps were searched again on PET-MAD alone, about three times as hard and from another seed. In rev-vdW-DF2 its top was over 0.1 eV lower (about 14% of a typical barrier) in 24, and that much higher in 11. Only 10 of the lower ones were converged saddles that lead to the products, and those were at most 0.5 eV lower.", "As a test of the program alone, VASP made r²SCAN+rVV10 single points on the same structures for 1099 steps of smaller fragments without spin. Its barriers differed from our DFT code's by a mean 0.004 eV (0.6% of their mean size), and by at most 0.03."], "outcome": "The top is a saddle that was converged on DFT's forces, with a negative curvature along its mode. DFT relaxations from its two sides gave the structures before and after it. Those could stop at 0.05 eV/Å, so either may be a shelf and no true minimum.", "top_above_the_reactants_eV": {"rev-vdW-DF2": 2.12, "r²SCAN+rVV10": 2.32, "optB88-vdW": 2.2, "RPBE": 2.11, "range": "0.21 eV, 10% of their mean size (0.20 eV without RPBE)"}, "reaction_energy_eV": {"rev-vdW-DF2": 0.59, "r²SCAN+rVV10": 0.87, "optB88-vdW": 0.41, "RPBE": 0.43, "range": "0.46 eV, 80% of their mean size (0.46 eV without RPBE)", "signs": "agree"}, "rates": {"about": "By transition-state theory, at kT/h over the highest in free energy of the top and the two sides, with no tunnelling, diffusion or count of equivalent paths. Where two fragments meet, a constant is per site, and is to be multiplied by both coverages. The adsorbate's atoms vibrate harmonically on a rigid slab, with imaginary modes and those under 50 cm⁻¹ raised to that, which understates the entropy of what is loosely bound.", "°C": [200, 300, 400], "forward": {"rev-vdW-DF2_zero_point_change_to_the_top_eV": -0.07, "rev-vdW-DF2_prefactor_over_the_top_at_300_°C_per_s": "1.2e+13", "log10_rate_constant_per_s": {"rev-vdW-DF2": [-8.8, -4.9, -2.2], "r²SCAN+rVV10": [-10.9, -6.7, -3.7], "optB88-vdW": [-9.6, -5.6, -2.8], "RPBE": [-8.7, -4.8, -2.1], "range": [2.2, 1.9, 1.6], "range_without_RPBE": [2.1, 1.8, 1.5]}}, "backward": {"rev-vdW-DF2_zero_point_change_to_the_top_eV": -0.13, "rev-vdW-DF2_prefactor_over_the_top_at_300_°C_per_s": "6.1e+10", "log10_rate_constant_per_s": {"rev-vdW-DF2": [-4.0, -1.4, 0.4], "r²SCAN+rVV10": [-3.2, -0.8, 0.9], "optB88-vdW": [-6.8, -3.7, -1.6], "RPBE": [-5.6, -2.8, -0.8], "range": [3.6, 2.9, 2.5], "range_without_RPBE": [3.6, 2.9, 2.5]}}}, "in_rev-vdW-DF2": {"apart": {"SiCH3*": "Si to 2 Co and 4 Si", "H*": "H to 1 Co and 1 Si", "CH4*": "no bond to the slab", "Si*": "Si to 2 Co and 2 Si"}, "along_the_path": {"before": {"eV_against_the_top_on_the_structures_mesh": -1.64, "parting_C1–Si5_Å": 1.89, "forming_C1–H6_Å": 3.26, "bonded": "Si to 2 Co and 4 Si; H to 2 Si"}, "top": {"eV_against_the_top_on_the_structures_mesh": 0.0, "parting_C1–Si5_Å": 2.11, "forming_C1–H6_Å": 1.46, "bonded": "Si to 2 Co and 4 Si"}, "after": {"eV_against_the_top_on_the_structures_mesh": -1.41, "parting_C1–Si5_Å": 3.91, "forming_C1–H6_Å": 1.1, "bonded": "Si to 2 Co and 4 Si"}}, "at_the_top": {"bonds_to_the_slab_Å": {"Si5–Co(s)": [2.46, 2.47], "Si5–Si(s)": [2.57, 2.58, 2.61, 2.61]}, "own_bonds_Å": {"C1–H2": 1.1, "C1–H3": 1.1, "C1–H4": 1.1, "C1–Si5": 2.11, "Si5–H6": 1.71}, "bader_charge_e": 0.23, "bader_charges_e": {"C1": -0.47, "H2": 0.05, "H3": 0.06, "H4": 0.07, "Si5": 0.62, "H6": -0.09}, "work_function_eV": {"clean": 5.09, "with_it": 4.38}, "d_band_centre_of_the_bonded_atoms_when_clean_eV": -1.17, "largest_move_of_a_slab_atom_Å": 0.41, "wavenumbers_cm-1": "1248i 45 101 108 193 221 236 372 498 813 884 1147 1373 1384 1486 2904 2971 3055", "structure_Å": "C1 0.00 0.00 3.01; H2 -0.94 -0.43 3.37; H3 0.87 -0.52 3.44; H4 0.08 1.05 3.36; Si5 -0.14 0.59 0.99; H6 0.20 -0.85 1.84; Co(s) -2.30 -0.13 0.02; Co(s) 2.01 1.36 0.06; Si(s) -1.98 2.17 0.10; Si(s) -0.62 -1.74 0.03; Si(s) 0.35 2.98 0.07; Si(s) 1.73 -0.91 -0.04"}}, "run_times": ["a search for a fragment's poses with the learned potential PET-MAD (95 atoms): 262 s on 16 vCPUs (AMD EPYC).", "a search for a step's saddles with the learned potential PET-MAD (96 atoms): 2,405 s on 16 vCPUs (AMD EPYC).", "rev-vdW-DF2 search for a saddle and its ends in our DFT code, with the learned potential PET-MAD choosing the steps, 2 runs (96 atoms): 748 to 3,765 s each on 16 vCPUs (Intel Xeon).", "rev-vdW-DF2 relaxation of a slab in our DFT code (90 atoms): 25 s on 16 vCPUs (AMD EPYC).", "rev-vdW-DF2 single point on a slab in our DFT code, with a search for lower electronic states, 3 runs (90 to 96 atoms): 54 to 509 s each on 16 vCPUs (AMD EPYC, Intel Xeon).", "r²SCAN+rVV10 single point on a slab in our DFT code, with a search for lower electronic states, 2 runs (90 to 96 atoms): 187 to 262 s each on 16 vCPUs (AMD EPYC, Intel Xeon).", "optB88-vdW single point on a slab in our DFT code, with a search for lower electronic states, 2 runs (90 to 96 atoms): 86 to 89 s each on 16 vCPUs (AMD EPYC).", "RPBE single point on a slab in our DFT code, with a search for lower electronic states, 2 runs (90 to 96 atoms): 65 to 101 s each on 16 vCPUs (AMD EPYC, Intel Xeon).", "searches for saddles and their ends with a learned potential, and not DFT (96 atoms): 16 s on one shared H100.", "rev-vdW-DF2 force constants of an adsorbate by finite differences in our DFT code (96 atoms): 769 s on 16 vCPUs (AMD EPYC)."]}